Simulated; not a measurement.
{"material": "amorphous WO₃", "defect": "Sb in place of W", "method": "These results are calculated by density functional theory, in the hybrid HSE06 unless a key names another functional. The film is modelled by 6 periodic cells, with no surface, which were chosen from 7 for a low energy and a wide gap. First the learned potential PET-MAD-S 1.6 quenched them from the melt at about 70 K/ps, with springs to keep hot anions from pairing. r²SCAN then aged each by keeping whichever of over 100 local disturbances lowered it, and r²SCAN+rVV10 relaxed it to zero stress. Plain r²SCAN then relaxed its atoms once more. Each site is a random W atom of a cell. The film only relaxes about the defect, and isn't melted or annealed with it, so an impurity that was there during growth may be bonded otherwise. Our plane-wave PAW DFT code relaxed each charge at fixed volume and spin, first in r²SCAN (500 eV) from distorted starts and from the neighbouring charges' structures, and then in HSE06 (450 eV) from the best of those, at Γ. Spin–orbit coupling and zero-point motion are left out. Charged cells have Kumagai and Oba's correction, and vertical levels that of Gake et al., both in our own code, with the film's dielectric constants from perturbation theory in r²SCAN, at Γ in one to three of its cells.", "known_error": "In our tests, mostly on vacancies, H and main-group guests in oxides and nitrides, a site's thermodynamic level in HSE06 moved by 0.05 eV in VASP at the same structures (root mean square), by 0.2 in a cell four times as large, and by 0.2 with 60% more starts, which moved a mean of six sites by 0.1. Most hardly moved, and a few by 1 eV or more. Those starts moved HSE06's vertical levels by 0.4 eV, and formation energies in both HSE06 and r²SCAN by 0.2, apart from two sites in Si₃N₄. Where we compared them, HSE06's gaps of such cells lay from about 1.5 eV under measured ones (SiO₂ and AlN) to about 1 over (Nb₂O₅), so whether a level near an edge is in a real film's gap isn't settled.", "check_against_measurements": "In HSE06, eleven vertical levels in amorphous oxides were 0.9 eV from measured absorption, photoemission and detrapping energies (root mean square), which misses our bar of 0.6, though an absorption also has the attraction that these leave out. The error in a change was 1.2 eV, against 2.1 for predicting none. HSE06's thermodynamic levels in two silicate glasses failed against redox potentials in melts: under 80% of pairs were in order, and changes were worse than predicting none. A melt compensates each charge and these cells don't, and the errors follow the defect's charge, by about 1 eV for each unit.", "definitions": "A level is the Fermi level at which two relaxed charges are equal in energy, whatever barrier lies between them. A vertical level keeps the atoms of its first charge, and has no attraction between electron and hole. Each method's edges are its own highest filled and lowest empty levels of the same cell with nothing added. They can be tail states, and they and the film's own traps can lie on the miscoordinated atoms that a fast quench leaves. U is the level at which a charge gains an electron less that at which it loses one. It is given only at sites where every carrier is on or beside the defect, and the spin on the Sb changes in both steps with no bond between anions made or broken, so its mean needn't be the difference of the mean levels. A carrier counts as spread if under about half of it lies in a sphere of 15 atoms' volume. So small a cell can't hold a shallow, hydrogen-like state. A state with no unpaired electron is spin-restricted. Each method has its own state of each charge, which is the lowest that it found, except that one with a spread carrier has to be 0.7 eV lower to count, and one with a carrier trapped elsewhere 0.5 eV. Charges that weren't tried can be lower, as the film itself can trap further carriers. A bond is any contact within 0.45 Å of the covalent radii's sum that no third atom bridges at over 80°. Formation energies have the Fermi level at the method's own valence edge, and exchange atoms with rhombohedral Sb and bcc W. They leave out what the glass itself gained, where undoing the defect shows a gain. If the Sb held all the change, its formal valence would be the charge plus 6. An atom's spin or share is that in its Voronoi cell.", "charges_tried": ["0", "−1", "−2", "−3"], "site": "6 of 6", "place_angstrom": [2.29, 7.68, 1.8], "bonds_of_the_W_that_was_there_in_r2scan": "O at 1.69, O at 1.83, O at 1.89, O at 1.89, O at 1.95 Å", "the_host_cells_atoms_by_number_of_bonds_in_r2scan": {"O": {"1": 21, "2": 57, "3": 3}, "W": {"4": 4, "5": 10, "6": 13}}, "structure_before_relaxing_made_from_the_r2scan_host": {"lattice_angstrom": [[12.818, -0.626, 0.386], [-0.634, 13.418, -0.146], [0.397, -0.143, 13.068]], "positions_angstrom": {"O1": [1.51, 5.16, 4.54], "O2": [4.55, 10.48, 3.05], "O3": [9.74, 9.79, 2.03], "O4": [10.99, 12.22, 1.37], "O5": [0.11, 6.34, 6.6], "O6": [12.67, 10.28, 1.4], "O7": [3.08, 13.55, 7.87], "O8": [0.74, 8.16, 2.77], "O9": [7.07, 10.0, 2.17], "O10": [9.64, 12.09, 12.38], "O11": [1.46, 9.26, 10.87], "O12": [0.06, 8.62, 5.39], "O13": [5.07, 10.85, 0.42], "O14": [7.03, 4.53, 1.47], "O15": [9.37, 3.43, 2.21], "O16": [4.3, 1.3, 5.7], "O17": [1.73, 8.74, 7.62], "O18": [1.25, 0.39, 7.02], "O19": [3.68, 3.66, 4.48], "O20": [5.0, 13.12, 2.47], "O21": [11.99, 0.79, 12.95], "O22": [4.02, 8.7, 11.58], "O23": [7.78, 6.25, 3.57], "O24": [12.68, 12.21, 3.57], "O25": [4.4, 11.35, 11.08], "O26": [12.05, 1.22, 8.35], "O27": [1.98, 10.83, 3.9], "O28": [2.11, 11.34, 6.67], "O29": [3.83, 9.26, 5.94], "O30": [6.47, 2.17, 0.2], "O31": [-1.19, 9.17, 7.66], "O32": [0.16, 3.59, 6.24], "O33": [1.64, 0.34, 9.79], "O34": [12.13, 8.07, 13.01], "O35": [10.97, 7.43, 2.47], "O36": [5.68, 8.25, 3.86], "O37": [4.65, 11.35, 7.49], "O38": [1.65, 1.95, 4.9], "O39": [4.26, 2.11, 2.54], "O40": [10.07, 9.41, 12.48], "O41": [11.84, 9.55, 3.78], "O42": [2.25, 11.33, 9.26], "O43": [6.48, 0.33, 7.08], "O44": [8.61, 3.79, -0.59], "O45": [3.12, 0.14, 3.64], "O46": [8.27, 9.63, 4.52], "O47": [7.62, 7.46, 6.26], "O48": [11.5, 10.67, 6.2], "O49": [10.76, 1.0, 2.56], "O50": [3.85, 9.32, 8.99], "O51": [3.88, 8.53, 1.45], "O52": [2.83, 11.77, 1.5], "O53": [11.77, -0.79, 10.61], "O54": [11.85, 0.47, 5.69], "O55": [2.2, 6.17, 1.03], "O56": [5.01, 5.5, 3.34], "O57": [4.21, 12.28, 4.95], "O58": [10.28, 10.19, 9.89], "O59": [10.66, 4.45, 6.4], "O60": [8.38, 12.39, 1.83], "O61": [3.65, 6.07, 6.01], "O62": [10.01, 11.61, 3.8], "O63": [8.9, 14.14, 9.65], "O64": [2.97, 7.12, 3.47], "O65": [6.19, 7.43, 1.42], "O66": [2.41, 10.97, 12.31], "O67": [12.0, 5.85, 4.47], "O68": [-0.27, 11.7, 8.21], "O69": [11.75, 3.27, 4.19], "O70": [9.22, 2.01, 4.72], "O71": [12.84, 6.61, 9.52], "O72": [7.07, 1.95, 2.59], "O73": [10.3, 7.69, 5.16], "O74": [7.84, -1.38, 4.37], "O75": [8.83, 7.29, 0.8], "O76": [4.69, 13.44, 13.09], "O77": [9.98, 12.03, 7.99], "O78": [1.44, 8.76, 0.42], "O79": [9.42, 1.2, 13.67], "O80": [9.31, 9.51, 7.31], "O81": [12.42, 10.51, 11.88], "W82": [10.42, 0.08, 0.76], "W83": [8.84, 8.55, 5.81], "W84": [10.17, 8.3, 1.12], "W85": [11.03, 10.37, 7.79], "W86": [3.24, 5.53, 4.47], "W87": [8.04, 2.96, 0.77], "W88": [10.68, 10.76, 11.52], "W89": [5.53, 9.05, 2.37], "W90": [1.42, 12.69, 8.39], "W91": [10.35, 13.43, 9.11], "W92": [3.25, 9.88, 10.64], "W93": [4.38, 12.97, 6.67], "W94": [8.23, 11.22, 3.16], "W95": [5.67, 1.24, 1.8], "W96": [0.79, 9.82, 12.6], "W97": [4.19, 11.71, 12.94], "W98": [12.21, 4.47, 5.7], "W99": [10.27, 2.46, 3.47], "W100": [3.35, 1.84, 4.35], "W101": [12.07, 7.75, 4.24], "W102": [3.25, 11.8, 3.35], "W103": [0.23, 1.73, 6.3], "W104": [11.56, 11.19, 2.84], "W105": [6.52, 5.95, 2.47], "W106": [3.18, 10.04, 7.29], "W107": [0.15, 7.91, 7.59], "Sb108": [2.29, 7.68, 1.8]}}, "gap_in_hse06_ev": 3.77, "gap_in_r2scan_ev": 2.73, "levels": [{"charges": "0/−1", "above_valence_edge_in_hse06_ev": 0.45, "below_conduction_edge_in_hse06_ev": 3.32, "above_valence_edge_in_r2scan_ev": 0.23, "notes_on_hse06": ["Here the spin changes on the atoms beside the Sb, and hardly on the Sb itself."]}, {"charges": "−1/−2", "above_valence_edge_in_hse06_ev": 3.35, "below_conduction_edge_in_hse06_ev": 0.42, "above_valence_edge_in_r2scan_ev": 2.59}, {"charges": "−2/−3", "above_valence_edge_in_hse06_ev": 2.04, "below_conduction_edge_in_hse06_ev": 1.73, "above_valence_edge_in_r2scan_ev": 1.41}, {"charges": "−1/−3", "above_valence_edge_in_hse06_ev": 2.69, "below_conduction_edge_in_hse06_ev": 1.07, "above_valence_edge_in_r2scan_ev": 2.0}], "vertical_levels": [{"from_charge": "0", "to_charge": "−1", "above_valence_edge_in_hse06_ev": 3.38, "below_conduction_edge_in_hse06_ev": 0.38}, {"from_charge": "−2", "to_charge": "−1", "above_valence_edge_in_hse06_ev": 1.58, "below_conduction_edge_in_hse06_ev": 2.18}, {"from_charge": "−2", "to_charge": "−3", "above_valence_edge_in_hse06_ev": 3.71, "below_conduction_edge_in_hse06_ev": 0.05}, {"from_charge": "−3", "to_charge": "−2", "above_valence_edge_in_hse06_ev": 0.72, "below_conduction_edge_in_hse06_ev": 3.05}], "u_by_charge_in_hse06_ev": {"−2": -1.31}, "states_in_hse06": [{"charge": "0", "unpaired_electrons": 1, "carriers": "on or beside the defect", "lowest_of_the_charges_tried_at_fermi_levels": "below 0.45 eV", "formation_energy_in_r2scan_ev": 5.27, "bonds_of_the_added_Sb": "O at 1.87, O at 1.89, O at 1.91, O at 1.92, O at 1.93 Å", "atoms_with_most_spin": [{"atom": "O55", "spin": 0.97, "from_the_added_atom_angstrom": 1.9, "bonds": "Sb at 1.93 Å"}], "other_minima": [{"uncorrected_energy_over_this_in_hse06_ev": -0.45, "unpaired_electrons": 1, "carriers": "some trapped elsewhere in the film"}, {"uncorrected_energy_over_this_in_hse06_ev": -0.21, "unpaired_electrons": 1, "carriers": "some trapped elsewhere in the film"}], "unpaired_electrons_tried_in_either_method": [1], "starts": {"HSE06": 4, "r²SCAN": 22}, "largest_force_ev_per_angstrom": 0.015, "relaxed_positions_of_atoms_that_moved_over_0.15_angstrom": {"O8": [1.03, 8.2, 2.86], "O13": [5.08, 11.1, 0.38], "O14": [7.14, 4.55, 1.36], "O19": [3.78, 3.64, 4.64], "O23": [7.93, 6.26, 3.51], "O25": [4.33, 11.48, 11.1], "O26": [11.9, 1.19, 8.29], "O35": [11.2, 7.43, 2.36], "O36": [5.52, 8.25, 3.97], "O41": [11.98, 9.53, 3.72], "O44": [8.65, 3.62, -0.67], "O47": [7.84, 7.28, 6.23], "O51": [3.8, 8.7, 1.55], "O53": [11.61, -0.78, 10.56], "O55": [1.91, 6.19, 0.3], "O56": [5.27, 5.34, 3.44], "O59": [10.7, 4.58, 6.28], "O61": [3.62, 6.41, 5.56], "O63": [8.71, 14.0, 9.47], "O64": [3.06, 6.29, 2.64], "O65": [6.1, 7.39, 1.54], "O67": [12.16, 5.86, 4.38], "O71": [12.99, 6.54, 9.48], "O72": [6.97, 2.1, 2.59], "O73": [10.44, 7.68, 5.03], "O76": [4.49, 13.59, 13.14], "O78": [1.36, 8.75, 0.27], "O79": [9.33, 1.1, 13.75], "O80": [9.43, 9.37, 7.27], "W83": [8.97, 8.43, 5.77], "W86": [3.26, 5.4, 4.27], "W91": [10.21, 13.36, 9.01], "W97": [4.12, 11.85, 12.97], "W101": [12.25, 7.76, 4.19], "Sb108": [2.26, 7.63, 1.54]}}, {"charge": "−1", "unpaired_electrons": 0, "lowest_of_the_charges_tried_at_fermi_levels": "above 0.45 eV and below 2.69 eV", "formation_energy_in_r2scan_ev": 5.51, "correction_included_in_hse06_ev": 0.03, "bonds_of_the_added_Sb": "O at 1.95, O at 1.96, O at 1.97, O at 1.98, O at 1.99, O at 2.03 Å", "other_minima": [{"uncorrected_energy_over_this_in_hse06_ev": 1.15, "unpaired_electrons": 0}], "unpaired_electrons_tried_in_either_method": [0], "starts": {"HSE06": 2, "r²SCAN": 15}, "largest_force_ev_per_angstrom": 0.033, "relaxed_positions_of_atoms_that_moved_over_0.15_angstrom": {"O1": [1.09, 4.83, 4.35], "O2": [4.86, 10.62, 2.73], "O3": [9.94, 9.68, 2.05], "O5": [0.23, 6.34, 6.5], "O7": [2.93, 13.6, 7.73], "O8": [1.15, 8.13, 2.91], "O9": [7.19, 9.81, 2.33], "O12": [0.69, 8.6, 5.24], "O13": [5.3, 11.37, 0.02], "O15": [9.26, 3.41, 2.33], "O16": [4.05, 1.23, 5.43], "O18": [0.9, 0.5, 7.41], "O19": [1.5, 2.08, 2.57], "O20": [4.93, 13.18, 2.32], "O21": [11.9, 0.83, 13.09], "O22": [4.2, 8.91, 11.42], "O23": [7.64, 5.09, 4.29], "O25": [4.29, 11.59, 10.86], "O26": [11.67, 1.31, 8.45], "O27": [2.39, 10.51, 3.71], "O28": [1.84, 11.37, 6.61], "O29": [3.51, 9.26, 5.84], "O31": [-1.05, 9.2, 7.53], "O32": [-0.1, 3.6, 6.33], "O33": [1.83, 0.19, 10.01], "O34": [12.29, 8.05, 12.89], "O35": [11.38, 7.48, 2.34], "O36": [4.04, 8.33, 3.2], "O37": [4.41, 11.53, 7.16], "O38": [1.4, 1.66, 5.18], "O39": [4.14, 2.1, 2.33], "O41": [12.06, 9.51, 3.78], "O42": [2.25, 11.25, 9.0], "O43": [6.29, 0.65, 6.85], "O44": [8.66, 3.86, -0.45], "O45": [3.08, -0.05, 3.44], "O46": [8.46, 9.44, 4.57], "O47": [8.09, 7.21, 6.2], "O49": [10.62, 0.98, 2.7], "O50": [3.92, 9.52, 8.85], "O51": [5.26, 8.58, 0.71], "O52": [2.99, 11.76, 1.31], "O53": [11.58, -0.74, 10.64], "O54": [11.58, 0.5, 5.83], "O55": [2.59, 5.43, 2.19], "O56": [4.89, 5.19, 3.68], "O57": [4.3, 12.27, 4.75], "O59": [10.58, 4.76, 6.5], "O60": [8.39, 12.28, 1.95], "O61": [3.26, 3.4, 4.3], "O62": [10.09, 11.44, 3.84], "O63": [8.56, 13.95, 9.62], "O64": [2.88, 6.73, 4.82], "O65": [6.56, 7.31, 2.85], "O66": [2.44, 11.07, 12.18], "O69": [11.4, 3.29, 4.4], "O70": [8.92, 1.91, 4.78], "O72": [6.92, 2.06, 2.56], "O73": [10.76, 7.83, 5.27], "O74": [7.93, -1.57, 4.5], "O75": [9.14, 7.21, 0.77], "O76": [4.5, 13.72, 12.94], "O78": [1.62, 8.86, 0.44], "O81": [12.36, 10.67, 11.81], "W83": [9.17, 8.46, 5.86], "W84": [10.34, 8.39, 0.87], "W86": [2.75, 5.16, 3.84], "W89": [5.58, 8.89, 2.32], "W91": [10.09, 13.41, 9.12], "W92": [3.27, 10.0, 10.52], "W93": [4.17, 13.41, 6.29], "W94": [8.29, 11.08, 3.24], "W95": [5.57, 1.34, 1.68], "W96": [1.04, 9.78, 12.66], "W97": [4.23, 11.96, 12.72], "W98": [12.08, 4.56, 5.75], "W99": [10.04, 2.4, 3.62], "W100": [2.61, 1.73, 3.78], "W101": [12.25, 7.68, 3.92], "W102": [3.52, 11.79, 3.13], "W103": [-0.02, 1.78, 6.41], "W105": [6.52, 5.49, 3.09], "W106": [3.1, 10.34, 7.29], "Sb108": [2.46, 8.58, 4.35]}}, {"charge": "−2", "unpaired_electrons": 1, "carriers": "on or beside the defect", "formation_energy_in_r2scan_ev": 8.1, "correction_included_in_hse06_ev": -0.03, "bonds_of_the_added_Sb": "O at 1.93, O at 2.00, O at 2.03, O at 2.07, O at 2.13 Å", "atoms_with_most_spin": [{"atom": "Sb108", "spin": 0.34}, {"atom": "O29", "spin": 0.12, "from_the_added_atom_angstrom": 2.0, "bonds": "W at 1.84, Sb at 2.03 Å"}, {"atom": "O8", "spin": 0.11, "from_the_added_atom_angstrom": 2.1, "bonds": "W at 1.82, Sb at 2.07 Å"}], "unpaired_electrons_tried_in_either_method": [1], "starts": {"HSE06": 1, "r²SCAN": 19}, "largest_force_ev_per_angstrom": 0.027, "relaxed_positions_of_atoms_that_moved_over_0.15_angstrom": {"O1": [1.11, 4.9, 4.38], "O2": [4.93, 10.63, 2.69], "O3": [9.94, 9.76, 2.1], "O4": [11.04, 12.31, 1.5], "O7": [2.8, 13.55, 7.64], "O8": [1.03, 8.12, 3.14], "O9": [7.27, 9.88, 2.36], "O13": [5.31, 11.41, -0.06], "O16": [4.07, 1.24, 5.4], "O18": [0.79, 0.32, 7.26], "O19": [1.53, 2.06, 2.53], "O20": [5.0, 13.21, 2.26], "O22": [4.16, 8.93, 11.43], "O23": [7.66, 5.04, 4.23], "O25": [4.23, 11.6, 10.82], "O26": [11.59, 1.19, 8.31], "O27": [2.46, 10.57, 3.66], "O28": [1.85, 11.25, 6.56], "O30": [6.5, 2.27, 0.09], "O31": [-1.16, 9.0, 7.85], "O32": [-0.05, 3.51, 6.3], "O33": [1.69, 0.15, 9.88], "O35": [11.25, 7.44, 2.45], "O36": [4.13, 8.31, 3.05], "O37": [4.4, 11.55, 7.21], "O38": [1.42, 1.6, 5.14], "O39": [4.18, 2.11, 2.29], "O42": [2.2, 11.22, 8.97], "O43": [6.21, 0.68, 6.96], "O45": [3.13, -0.04, 3.39], "O46": [8.3, 9.75, 4.75], "O47": [7.59, 7.38, 6.06], "O48": [11.37, 10.41, 6.33], "O49": [10.64, 1.01, 2.67], "O50": [3.85, 9.45, 8.87], "O51": [5.47, 8.64, 0.61], "O52": [3.03, 11.77, 1.28], "O53": [11.56, -0.77, 10.55], "O54": [11.56, 0.5, 5.66], "O55": [2.57, 5.43, 2.17], "O56": [4.94, 5.14, 3.52], "O57": [4.34, 12.29, 4.75], "O59": [10.58, 4.58, 6.61], "O61": [3.27, 3.39, 4.27], "O63": [8.51, 13.83, 9.55], "O64": [3.1, 6.66, 4.81], "O65": [6.62, 7.33, 2.81], "O67": [11.87, 5.85, 4.55], "O68": [-0.37, 11.56, 8.31], "O69": [11.43, 3.27, 4.39], "O70": [8.9, 1.94, 4.72], "O71": [13.07, 6.45, 9.52], "O72": [6.95, 2.11, 2.49], "O75": [9.05, 7.28, 0.85], "O76": [4.48, 13.74, 12.9], "O77": [9.86, 11.82, 7.98], "O78": [1.57, 8.87, 0.49], "O80": [9.28, 9.2, 7.51], "W84": [10.37, 8.31, 1.11], "W85": [10.97, 10.16, 7.95], "W86": [2.76, 5.13, 3.82], "W89": [5.71, 8.92, 2.24], "W90": [1.26, 12.69, 8.32], "W91": [10.03, 13.28, 9.04], "W92": [3.21, 9.99, 10.54], "W93": [4.13, 13.41, 6.29], "W95": [5.6, 1.36, 1.62], "W96": [0.99, 9.77, 12.7], "W97": [4.21, 11.98, 12.68], "W98": [12.05, 4.5, 5.79], "W99": [10.05, 2.42, 3.58], "W100": [2.63, 1.71, 3.75], "W102": [3.61, 11.81, 3.11], "W103": [-0.06, 1.69, 6.32], "W105": [6.58, 5.49, 3.01], "W106": [3.14, 10.29, 7.27], "Sb108": [2.69, 8.54, 4.3]}}, {"charge": "−3", "unpaired_electrons": 0, "carriers": "on or beside the defect", "lowest_of_the_charges_tried_at_fermi_levels": "above 2.69 eV", "formation_energy_in_r2scan_ev": 9.51, "correction_included_in_hse06_ev": -0.05, "bonds_of_the_added_Sb": "O at 1.97, O at 2.02, O at 2.06, O at 2.42 Å", "unpaired_electrons_tried_in_either_method": [0, 2], "starts": {"HSE06": 1, "r²SCAN": 34}, "largest_force_ev_per_angstrom": 0.02, "relaxed_positions_of_atoms_that_moved_over_0.15_angstrom": {"O1": [1.18, 5.01, 4.36], "O2": [4.9, 10.57, 2.72], "O4": [11.05, 12.31, 1.48], "O7": [2.89, 13.58, 7.72], "O8": [0.68, 7.99, 2.93], "O9": [7.23, 9.89, 2.25], "O10": [9.74, 12.18, 12.44], "O12": [-0.12, 8.51, 5.41], "O13": [5.32, 11.33, -0.02], "O16": [4.02, 1.22, 5.43], "O18": [0.92, 0.4, 7.27], "O19": [1.6, 2.08, 2.42], "O20": [5.06, 13.19, 2.25], "O21": [12.06, 0.89, 13.11], "O22": [4.11, 8.86, 11.46], "O23": [7.88, 5.08, 4.27], "O24": [12.7, 12.07, 3.7], "O25": [4.25, 11.53, 10.86], "O26": [11.75, 1.29, 8.36], "O27": [2.42, 10.65, 3.72], "O28": [1.96, 11.33, 6.59], "O30": [6.55, 2.28, 0.1], "O33": [1.74, 0.17, 9.92], "O36": [4.3, 8.25, 3.36], "O37": [4.49, 11.58, 7.29], "O38": [1.4, 1.57, 5.02], "O39": [4.26, 2.11, 2.3], "O42": [2.23, 11.23, 9.02], "O43": [6.24, 0.72, 6.9], "O44": [8.74, 3.89, -0.51], "O45": [3.16, -0.03, 3.36], "O46": [8.22, 9.75, 4.64], "O47": [7.44, 7.54, 6.22], "O49": [10.64, 0.98, 2.69], "O51": [5.28, 8.49, 0.74], "O52": [3.04, 11.75, 1.3], "O53": [11.65, -0.69, 10.55], "O54": [11.57, 0.52, 5.75], "O55": [2.85, 5.65, 2.34], "O56": [5.14, 5.06, 3.69], "O57": [4.35, 12.29, 4.78], "O59": [10.66, 4.4, 6.67], "O61": [3.3, 3.36, 4.28], "O63": [8.64, 14.0, 9.58], "O64": [3.32, 6.5, 5.1], "O65": [6.73, 7.31, 2.84], "O67": [11.7, 5.78, 4.57], "O69": [11.54, 3.2, 4.38], "O70": [8.97, 1.99, 4.76], "O71": [12.95, 6.55, 9.4], "O72": [7.03, 2.06, 2.5], "O73": [10.07, 7.69, 5.16], "O75": [8.89, 7.37, 0.65], "O76": [4.55, 13.7, 12.9], "O78": [1.55, 8.87, 0.49], "O80": [9.28, 9.42, 7.43], "W86": [2.9, 5.14, 3.95], "W89": [5.7, 8.86, 2.32], "W91": [10.15, 13.41, 9.05], "W93": [4.15, 13.42, 6.3], "W95": [5.67, 1.34, 1.63], "W96": [0.95, 9.79, 12.73], "W97": [4.24, 11.93, 12.72], "W99": [10.11, 2.41, 3.6], "W100": [2.66, 1.7, 3.68], "W101": [12.03, 7.63, 4.15], "W102": [3.6, 11.77, 3.14], "W103": [0.03, 1.71, 6.31], "W105": [6.72, 5.48, 3.09], "W106": [3.23, 10.34, 7.33], "Sb108": [2.74, 8.39, 4.55]}}]}